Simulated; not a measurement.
{"formula": "HfPdGa2", "space_group": "P4/mmm", "property": "orbital make-up of the electronic states", "method": {"name": "r²SCAN, with Löwdin's projections of the states", "program": "our DFT code", "known_error": "In our tests on 61 crystals, our DFT code and VASP agreed within 0.05 eV on a centre and 1 point on a share nine times in ten, but another choice of orbitals often changes a share by 10 to 60% of itself, and typically moves a centre by 0.1 eV, or by 0.3 for an early metal's d and 0.7 for a metal's p."}, "notes": ["Our DFT code projects the states on free atoms' orbitals, made orthogonal by Löwdin's method, and our own script averages over energy, so counts and shares are approximate.", "A shell's centre is the mean energy of the middle 80% of its filled states, over all its element's atoms, and its marks are the means around their 10% and 90% points. Its count includes its share of the bonds, so a formally empty shell has one too.", "Energies are from the Fermi level, and states are counted down to −12 eV, or −17 for Hf 5d, Ga 4s and Ga 4p. A shell may have gaps between its marks, so its centre is a mean and needn't be a level. Weight in a distant band can pull a mark far out, and the centre too.", "Densities of states are of both spins, and are converged to about 5%, except beside narrow peaks and in dips. Those at the Fermi level are averaged over about 0.1 eV, so beside a steep edge they take in its tail.", "The rest of the states lies in shells that aren't named, such as most elements' outer s, or in no orbital, as between the atoms. Most metals' empty p shells aren't projected on, so their neighbours' counts and shares take in part of that weight.", "These states are calculated without spin–orbit coupling, which would split Hf 5d."], "caution": "The crystal's structure or ground state is in some doubt; see the notes after the results.", "structure": {"cell": {"a": 4.045, "c": 4.011}, "sites": [["Hf", "1a", 0, 0, 0], ["Pd", "1c", 0.5, 0.5, 0], ["Ga", "2e", 0, 0.5, 0.5]], "relaxed_in": "r²SCAN", "starting_structure": "a calculated one from the Alexandria database"}, "values": {"filled_shells": {"Hf 5d": {"electrons_per_atom": 3.2, "centre_eV": -2.63, "lower_mark_eV": -6.7, "upper_mark_eV": -0.5}, "Pd 4d": {"electrons_per_atom": 9.2, "centre_eV": -3.52, "lower_mark_eV": -5.0, "upper_mark_eV": -1.6}, "Ga 4s": {"electrons_per_atom": 1.1, "centre_eV": -6.68, "lower_mark_eV": -9.5, "upper_mark_eV": -1.7}, "Ga 4p": {"electrons_per_atom": 2.1, "centre_eV": -3.59, "lower_mark_eV": -7.9, "upper_mark_eV": -0.8}}, "states_at_the_fermi_level_per_eV_per_atom": 0.4, "mean_states_per_eV_per_atom_in_ranges_from_the_fermi_level": {"−1.5 to 0 eV": 0.55, "−0.3 to 0 eV": 0.38, "0 to 0.3 eV": 0.42, "0 to 1.5 eV": 0.36}, "shares_at_the_fermi_level_percent": {"Hf 5d": 46, "Ga 4p": 23, "Pd 4d": 20, "Ga 4s": 5, "the rest": 5}, "states_at_the_fermi_level_per_eV_per_atom_of_its_element": {"Hf 5d": 0.75, "Pd 4d": 0.32, "Ga 4s": 0.039, "Ga 4p": 0.19}}, "ground_state": {"method": "r²SCAN", "program": "our DFT code", "energy_above_hull_meV_per_atom": 78, "magnetic_order": "none"}, "notes_on_the_results": {"notes": ["Within 1.5 eV of the Fermi level the density of states, per eV and atom and averaged over about 0.1 eV, is highest (0.70) at −1.20 eV. Within 1.5 eV of the Fermi level it is lowest (0.24) at the upper end of that range.", "The remaining notes are on the crystal's structure and ground state.", "The crystal lies 78 meV per atom above another structure of this formula, one from Alexandria in space group Pnma."]}, "run_times": {"this_property": ["Our DFT code, r²SCAN single point with density of states (4 atoms, 9×9×9 k-mesh, 16×16×16 k-mesh for the density of states): 20 s on 4 vCPUs (AMD EPYC)."]}}